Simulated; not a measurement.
{"material": "amorphous Si₀.₉La₀.₁O₁.₁₉N₀.₅₁ on GaN", "family": "amorphous insulators on GaN and silicon carbide", "design": {"channel": "GaN", "host": "Si", "guest": "La", "share": 0.1, "nitrogen": 0.3}, "what": "one periodic stack of amorphous Si₀.₉La₀.₁O₁.₁₉N₀.₅₁ and GaN(0001), with two interfaces", "formula": "Ga120La5H18N147O62Si43", "method": "Quenched from the melt with the learned potential PET-MAD, and partly relaxed in r²SCAN with the channel's inner planes held. The barriers use this stack's line-up, HSE06 edges for the channel, and dielectric-dependent PBE0 edges for the vibrating glass. The channel is two mirrored halves, whose backs are capped with hydrogen and face each other across a gap.", "check_against_measurements": {"summary": "Barriers for holes were compared with 18 photoemission values from three groups, mostly of simple oxides on GaN. A change of insulator within one group's values was 0.63 eV off, against 1.03 eV for predicting no change, but among the metal oxides alone it was hardly better than predicting no change. Barriers for electrons failed the same check (1.6 eV off, no better than no change), and oxynitrides, the interface's own dipole and the other properties are unchecked.", "properties": {"barrier for holes": {"bar": "missed, with an error in a change of 0.63 eV, where 0.5 was allowed and predicting no change gives 1.03", "least_change_taken_as_resolved": "0.65 eV"}}, "failed": {"barrier for electrons": "an error in a change of 1.63 eV, against a bar of 0.50 and 1.60 for predicting no change"}}, "known_limit": "Against 12 measured cases on GaN and SiC, ten of this method's conduction edges were within about 0.8 eV, as often high as low. MgO's was about 3 eV too low, and that of an oxide of Al and Ti 1.5 eV too high. So a change in the barrier for electrons between insulators was no better than predicting none.", "caveats": ["By our own rule, a cell is partly crystallised if its cations' strongest Bragg peak is over half a perfect crystal's. Glassy ones have 0.15 to 0.4 of it, and some lie between.", "The hybrid's gaps of these glasses can miss those of real films by about 2 eV either way. Silica's is 9.9 eV against a measured 8.9 (Afanas'ev and Stesmans, 2000), and MgO's barriers on GaN are 2.3 eV for holes and 0.1 for electrons, against a measured 1.2 and 2.8 (Supardan and colleagues, 2019)."], "against_photoemission": "This very pair wasn't compared. In the check's SiO₂ on GaN, the barrier for holes is within 0.1 eV of the median of 2 series of measurements (whose values span 1.2 eV). Nitrogen moves the valence edge, and this design may miss by another amount.", "quench_ps": 13.8, "partly_crystallised": false, "strongest_bragg_peak_of_the_cations": 0.199, "barriers_ev": {"electrons": 3.485, "holes": -0.099}, "r2scan_gap_at_one_k_point_ev": 0.21, "largest_force_left_ev_angstrom": 0.121, "structure_from_learned_potential": {"lattice_angstrom": [[9.567, 5.524, 0.0], [-9.567, 5.524, 0.0], [0.0, 0.0, 48.324]], "sites_fractional": [["Ga", 0.9958, 0.5038, 0.5783], ["Ga", 0.1629, 0.8356, 0.5796], ["Ga", 0.0115, 0.0173, 0.583], ["Ga", 0.1686, 0.3489, 0.5801], ["Ga", 0.3349, 0.677, 0.5784], ["Ga", 0.3343, 0.1732, 0.581], ["Ga", 0.4938, 0.5074, 0.582], ["Ga", 0.6661, 0.8441, 0.581], ["Ga", 0.4976, 0.0056, 0.5798], ["Ga", 0.6629, 0.3377, 0.5785], ["Ga", 0.8285, 0.6773, 0.578], ["Ga", 0.8331, 0.1782, 0.5848], ["N", 0.1629, 0.6689, 0.5665], ["N", 0.3292, 0.0031, 0.567], ["N", 0.1714, 0.1801, 0.568], ["N", 0.3342, 0.5094, 0.5653], ["N", 0.5033, 0.8445, 0.5658], ["N", 0.4993, 0.3419, 0.5679], ["N", 0.6605, 0.6745, 0.5679], ["N", 0.8396, 0.012, 0.5707], ["N", 0.6674, 0.1724, 0.5675], ["N", 0.8287, 0.5062, 0.5664], ["N", 0.0001, 0.8466, 0.5674], ["N", 0.9952, 0.337, 0.5675], ["Ga", 0.1666, 0.6668, 0.5262], ["Ga", 0.3331, 0.0003, 0.5268], ["Ga", 0.1673, 0.1682, 0.5273], ["Ga", 0.3336, 0.5008, 0.5262], ["Ga", 0.5007, 0.8347, 0.5262], ["Ga", 0.4995, 0.3346, 0.527], ["Ga", 0.6644, 0.6672, 0.5271], ["Ga", 0.8349, 0.0023, 0.5283], ["Ga", 0.6674, 0.1668, 0.527], ["Ga", 0.8326, 0.5004, 0.5261], ["Ga", 0.0007, 0.8361, 0.5269], ["Ga", 0.999, 0.3329, 0.527], ["N", 0.0, 0.5, 0.5136], ["N", 0.1667, 0.8333, 0.5136], ["N", 0.0, 0.0, 0.5136], ["N", 0.1667, 0.3333, 0.5136], ["N", 0.3333, 0.6667, 0.5136], ["N", 0.3333, 0.1667, 0.5136], ["N", 0.5, 0.5, 0.5136], ["N", 0.6667, 0.8333, 0.5136], ["N", 0.5, 0.0, 0.5136], ["N", 0.6667, 0.3333, 0.5136], ["N", 0.8333, 0.6667, 0.5136], ["N", 0.8333, 0.1667, 0.5136], ["Ga", 0.0, 0.5, 0.4731], ["Ga", 0.1667, 0.8333, 0.4731], ["Ga", 0.0, 0.0, 0.4731], ["Ga", 0.1667, 0.3333, 0.4731], ["Ga", 0.3333, 0.6667, 0.4731], ["Ga", 0.3333, 0.1667, 0.4731], ["Ga", 0.5, 0.5, 0.4731], ["Ga", 0.6667, 0.8333, 0.4731], ["Ga", 0.5, 0.0, 0.4731], ["Ga", 0.6667, 0.3333, 0.4731], ["Ga", 0.8333, 0.6667, 0.4731], ["Ga", 0.8333, 0.1667, 0.4731], ["N", 0.1667, 0.6667, 0.4599], ["N", 0.3333, 1.0, 0.4599], ["N", 0.1667, 0.1667, 0.4599], ["N", 0.3333, 0.5, 0.4599], ["N", 0.5, 0.8333, 0.4599], ["N", 0.5, 0.3333, 0.4599], ["N", 0.6667, 0.6667, 0.4599], ["N", 0.8333, 1.0, 0.4599], ["N", 0.6667, 0.1667, 0.4599], ["N", 0.8333, 0.5, 0.4599], ["N", 0.0, 0.8333, 0.4599], ["N", 1.0, 0.3333, 0.4599], ["Ga", 0.1667, 0.6667, 0.4194], ["Ga", 0.3333, 1.0, 0.4194], ["Ga", 0.1667, 0.1667, 0.4194], ["Ga", 0.3333, 0.5, 0.4194], ["Ga", 0.5, 0.8333, 0.4194], ["Ga", 0.5, 0.3333, 0.4194], ["Ga", 0.6667, 0.6667, 0.4194], ["Ga", 0.8333, 1.0, 0.4194], ["Ga", 0.6667, 0.1667, 0.4194], ["Ga", 0.8333, 0.5, 0.4194], ["Ga", 0.0, 0.8333, 0.4194], ["Ga", 1.0, 0.3333, 0.4194], ["N", 0.0, 0.5, 0.4061], ["N", 0.1667, 0.8333, 0.4061], ["N", 0.0, 0.0, 0.4061], ["N", 0.1667, 0.3333, 0.4061], ["N", 0.3333, 0.6667, 0.4061], ["N", 0.3333, 0.1667, 0.4061], ["N", 0.5, 0.5, 0.4061], ["N", 0.6667, 0.8333, 0.4061], ["N", 0.5, 0.0, 0.4061], ["N", 0.6667, 0.3333, 0.4061], ["N", 0.8333, 0.6667, 0.4061], ["N", 0.8333, 0.1667, 0.4061], ["Ga", 0.0, 0.5, 0.3656], ["Ga", 0.1667, 0.8333, 0.3656], ["Ga", 0.0, 0.0, 0.3656], ["Ga", 0.1667, 0.3333, 0.3656], ["Ga", 0.3333, 0.6667, 0.3656], ["Ga", 0.3333, 0.1667, 0.3656], ["Ga", 0.5, 0.5, 0.3656], ["Ga", 0.6667, 0.8333, 0.3656], ["Ga", 0.5, 0.0, 0.3656], ["Ga", 0.6667, 0.3333, 0.3656], ["Ga", 0.8333, 0.6667, 0.3656], ["Ga", 0.8333, 0.1667, 0.3656], ["N", 0.1667, 0.6667, 0.3524], ["N", 0.3333, 1.0, 0.3524], ["N", 0.1667, 0.1667, 0.3524], ["N", 0.3333, 0.5, 0.3524], ["N", 0.5, 0.8333, 0.3524], ["N", 0.5, 0.3333, 0.3524], ["N", 0.6667, 0.6667, 0.3524], ["N", 0.8333, 1.0, 0.3524], ["N", 0.6667, 0.1667, 0.3524], ["N", 0.8333, 0.5, 0.3524], ["N", 0.0, 0.8333, 0.3524], ["N", 1.0, 0.3333, 0.3524], ["H", 0.3333, 1.0, 0.3313], ["H", 0.1667, 0.1667, 0.3313], ["H", 0.3333, 0.5, 0.3313], ["H", 0.5, 0.8333, 0.3313], ["H", 0.6667, 0.6667, 0.3313], ["H", 0.6667, 0.1667, 0.3313], ["H", 0.8333, 0.5, 0.3313], ["H", 0.0, 0.8333, 0.3313], ["H", 1.0, 0.3333, 0.3313], ["Ga", 0.0065, 0.4951, 0.0017], ["Ga", 0.1793, 0.8329, 0.9998], ["Ga", 0.9989, 0.9952, 0.0019], ["Ga", 0.1672, 0.3292, 0.0037], ["Ga", 0.3379, 0.6675, 0.9987], ["Ga", 0.3267, 0.1561, 0.9983], ["Ga", 0.5031, 0.502, 0.0016], ["Ga", 0.6701, 0.8301, 0.0003], ["Ga", 0.5102, 0.9981, 0.0016], ["Ga", 0.6676, 0.3304, 0.0026], ["Ga", 0.8524, 0.6624, 0.9984], ["Ga", 0.837, 0.1677, 0.0002], ["N", 0.1718, 0.6665, 0.0135], ["N", 0.3418, 0.0009, 0.0134], ["N", 0.1659, 0.1612, 0.0142], ["N", 0.3326, 0.4985, 0.0137], ["N", 0.5069, 0.8297, 0.0146], ["N", 0.4958, 0.3279, 0.0115], ["N", 0.6823, 0.6674, 0.012], ["N", 0.8341, 0.9981, 0.0126], ["N", 0.6719, 0.1673, 0.0147], ["N", 0.8364, 0.4948, 0.0138], ["N", 0.0098, 0.8345, 0.012], ["N", 0.0016, 0.3278, 0.0154], ["Ga", 0.1682, 0.6672, 0.0538], ["Ga", 0.3345, 0.0005, 0.0537], ["Ga", 0.1672, 0.166, 0.0545], ["Ga", 0.3331, 0.501, 0.0541], ["Ga", 0.5006, 0.8326, 0.0543], ["Ga", 0.4985, 0.3319, 0.0534], ["Ga", 0.6696, 0.6674, 0.0533], ["Ga", 0.8328, 1.0, 0.0539], ["Ga", 0.6673, 0.1663, 0.0545], ["Ga", 0.8339, 0.4998, 0.0542], ["Ga", 0.0014, 0.833, 0.0536], ["Ga", 0.9996, 0.3325, 0.0549], ["N", 0.0, 0.5, 0.067], ["N", 0.1667, 0.8333, 0.067], ["N", 0.0, 0.0, 0.067], ["N", 0.1667, 0.3333, 0.067], ["N", 0.3333, 0.6667, 0.067], ["N", 0.3333, 0.1667, 0.067], ["N", 0.5, 0.5, 0.067], ["N", 0.6667, 0.8333, 0.067], ["N", 0.5, 0.0, 0.067], ["N", 0.6667, 0.3333, 0.067], ["N", 0.8333, 0.6667, 0.067], ["N", 0.8333, 0.1667, 0.067], ["Ga", 0.0, 0.5, 0.1075], ["Ga", 0.1667, 0.8333, 0.1075], ["Ga", 0.0, 0.0, 0.1075], ["Ga", 0.1667, 0.3333, 0.1075], ["Ga", 0.3333, 0.6667, 0.1075], ["Ga", 0.3333, 0.1667, 0.1075], ["Ga", 0.5, 0.5, 0.1075], ["Ga", 0.6667, 0.8333, 0.1075], ["Ga", 0.5, 0.0, 0.1075], ["Ga", 0.6667, 0.3333, 0.1075], ["Ga", 0.8333, 0.6667, 0.1075], ["Ga", 0.8333, 0.1667, 0.1075], ["N", 0.1667, 0.6667, 0.1207], ["N", 0.3333, 1.0, 0.1207], ["N", 0.1667, 0.1667, 0.1207], ["N", 0.3333, 0.5, 0.1207], ["N", 0.5, 0.8333, 0.1207], ["N", 0.5, 0.3333, 0.1207], ["N", 0.6667, 0.6667, 0.1207], ["N", 0.8333, 1.0, 0.1207], ["N", 0.6667, 0.1667, 0.1207], ["N", 0.8333, 0.5, 0.1207], ["N", 0.0, 0.8333, 0.1207], ["N", 1.0, 0.3333, 0.1207], ["Ga", 0.1667, 0.6667, 0.1612], ["Ga", 0.3333, 1.0, 0.1612], ["Ga", 0.1667, 0.1667, 0.1612], ["Ga", 0.3333, 0.5, 0.1612], ["Ga", 0.5, 0.8333, 0.1612], ["Ga", 0.5, 0.3333, 0.1612], ["Ga", 0.6667, 0.6667, 0.1612], ["Ga", 0.8333, 1.0, 0.1612], ["Ga", 0.6667, 0.1667, 0.1612], ["Ga", 0.8333, 0.5, 0.1612], ["Ga", 0.0, 0.8333, 0.1612], ["Ga", 1.0, 0.3333, 0.1612], ["N", 0.0, 0.5, 0.1745], ["N", 0.1667, 0.8333, 0.1745], ["N", 0.0, 0.0, 0.1745], ["N", 0.1667, 0.3333, 0.1745], ["N", 0.3333, 0.6667, 0.1745], ["N", 0.3333, 0.1667, 0.1745], ["N", 0.5, 0.5, 0.1745], ["N", 0.6667, 0.8333, 0.1745], ["N", 0.5, 0.0, 0.1745], ["N", 0.6667, 0.3333, 0.1745], ["N", 0.8333, 0.6667, 0.1745], ["N", 0.8333, 0.1667, 0.1745], ["Ga", 0.0, 0.5, 0.215], ["Ga", 0.1667, 0.8333, 0.215], ["Ga", 0.0, 0.0, 0.215], ["Ga", 0.1667, 0.3333, 0.215], ["Ga", 0.3333, 0.6667, 0.215], ["Ga", 0.3333, 0.1667, 0.215], ["Ga", 0.5, 0.5, 0.215], ["Ga", 0.6667, 0.8333, 0.215], ["Ga", 0.5, 0.0, 0.215], ["Ga", 0.6667, 0.3333, 0.215], ["Ga", 0.8333, 0.6667, 0.215], ["Ga", 0.8333, 0.1667, 0.215], ["N", 0.1667, 0.6667, 0.2282], ["N", 0.3333, 1.0, 0.2282], ["N", 0.1667, 0.1667, 0.2282], ["N", 0.3333, 0.5, 0.2282], ["N", 0.5, 0.8333, 0.2282], ["N", 0.5, 0.3333, 0.2282], ["N", 0.6667, 0.6667, 0.2282], ["N", 0.8333, 1.0, 0.2282], ["N", 0.6667, 0.1667, 0.2282], ["N", 0.8333, 0.5, 0.2282], ["N", 0.0, 0.8333, 0.2282], ["N", 1.0, 0.3333, 0.2282], ["H", 0.3333, 1.0, 0.2493], ["H", 0.1667, 0.1667, 0.2493], ["H", 0.3333, 0.5, 0.2493], ["H", 0.5, 0.8333, 0.2493], ["H", 0.6667, 0.6667, 0.2493], ["H", 0.6667, 0.1667, 0.2493], ["H", 0.8333, 0.5, 0.2493], ["H", 0.0, 0.8333, 0.2493], ["H", 1.0, 0.3333, 0.2493], ["Si", 0.6549, 0.6019, 0.9089], ["Si", 0.5954, 0.477, 0.7053], ["N", 0.2278, 0.3979, 0.7976], ["O", 0.1128, 0.7796, 0.6158], ["O", 0.3271, 0.1222, 0.709], ["O", 0.6553, 0.8811, 0.6195], ["La", 0.1474, 0.7945, 0.7793], ["Si", 0.4103, 0.7687, 0.7385], ["O", 0.0639, 0.068, 0.7056], ["O", 0.112, 0.2686, 0.9646], ["O", 0.378, 0.6739, 0.8109], ["O", 0.7331, 0.1436, 0.7442], ["N", 0.9715, 0.6794, 0.6618], ["O", 0.6465, 0.297, 0.6204], ["Si", 0.0022, 0.3248, 0.9492], ["O", 0.9418, 0.6615, 0.9644], ["Si", 0.4888, 0.1453, 0.6315], ["Si", 0.4338, 0.8212, 0.8839], ["N", 0.8401, 0.1902, 0.9604], ["O", 0.7832, 0.4288, 0.8383], ["O", 0.7843, 0.3999, 0.7506], ["Si", 0.9728, 0.8228, 0.8996], ["Si", 0.4834, 0.1644, 0.6978], ["O", 0.4968, 0.8263, 0.6629], ["N", 0.3785, 0.9943, 0.9223], ["O", 0.6778, 0.5594, 0.7333], ["N", 0.3002, 0.4086, 0.8823], ["O", 0.6252, 0.4579, 0.9244], ["O", 0.86, 0.4702, 0.9237], ["O", 0.7759, 0.9964, 0.8616], ["O", 0.0027, 0.7978, 0.8212], ["N", 0.0432, 0.3479, 0.9161], ["O", 0.362, 0.3565, 0.7532], ["N", 0.3497, 0.1597, 0.6199], ["Si", 0.1469, 0.3062, 0.8977], ["O", 0.6288, 0.7013, 0.8224], ["Si", 0.8117, 0.3443, 0.6333], ["O", 0.2525, 0.2623, 0.6627], ["O", 0.0935, 0.9087, 0.9232], ["N", 0.3793, 0.6139, 0.7554], ["Si", 0.9616, 0.6667, 0.627], ["O", 0.3353, 0.8408, 0.7535], ["Si", 0.1212, 0.1368, 0.9486], ["O", 0.6988, 0.5452, 0.6789], ["Si", 0.1088, 0.1959, 0.7272], ["N", 0.171, 0.9838, 0.663], ["O", 0.4936, 0.1628, 0.6645], ["Si", 0.847, 0.5448, 0.6801], ["Si", 0.2927, 0.4006, 0.6822], ["O", 0.2766, 0.7848, 0.8781], ["O", 0.573, 0.9099, 0.8266], ["N", 0.2412, 0.0999, 0.9617], ["O", 0.8327, 0.6803, 0.616], ["N", 0.3675, 0.6978, 0.6167], ["Si", 0.3454, 0.7044, 0.6754], ["O", 0.5764, 0.3225, 0.7081], ["O", 0.7327, 0.1816, 0.8433], ["Si", 0.3943, 0.494, 0.7377], ["Si", 0.1203, 0.6718, 0.8861], ["Si", 0.4984, 0.6668, 0.9487], ["O", 0.344, 0.6996, 0.7083], ["O", 0.1531, 0.6027, 0.7845], ["Si", 0.9082, 0.0324, 0.8802], ["N", 0.4668, 0.7079, 0.8655], ["N", 0.5198, 0.6274, 0.9163], ["Si", 0.7012, 0.2454, 0.7629], ["Si", 0.8193, 0.888, 0.9366], ["N", 0.8161, 0.7485, 0.9182], ["Si", 0.0594, 0.8691, 0.851], ["Si", 0.3286, 0.5341, 0.628], ["Si", 0.4969, 0.853, 0.6292], ["O", 0.2479, 0.8568, 0.9618], ["N", 0.0961, 0.1681, 0.7595], ["La", 0.3356, 0.2256, 0.8485], ["O", 0.0239, 0.1981, 0.8741], ["Si", 0.4084, 0.8715, 0.9446], ["O", 0.7642, 0.053, 0.6943], ["Si", 0.2383, 0.2764, 0.7795], ["Si", 0.6492, 0.0175, 0.8513], ["Si", 0.2406, 0.9734, 0.9402], ["Si", 0.9943, 0.5786, 0.9442], ["Si", 0.1296, 0.8122, 0.672], ["O", 0.1238, 0.8519, 0.7055], ["N", 0.841, 0.2148, 0.6246], ["O", 0.4617, 0.8206, 0.9169], ["N", 0.536, 0.9951, 0.8766], ["Si", 0.5135, 0.7406, 0.8303], ["N", 0.0152, 0.7352, 0.8765], ["O", 0.1095, 0.6638, 0.9204], ["N", 0.658, 0.2076, 0.9173], ["N", 0.3119, 0.1941, 0.7966], ["Si", 0.448, 0.5635, 0.8837], ["O", 0.4547, 0.5047, 0.6192], ["La", 0.885, 0.3435, 0.8792], ["O", 0.5914, 0.4245, 0.7914], ["O", 0.1537, 0.1815, 0.9168], ["Si", 0.7012, 0.2815, 0.8229], ["N", 0.491, 0.0007, 0.6198], ["O", 0.5319, 0.0601, 0.7088], ["O", 0.0763, 0.5291, 0.8707], ["O", 0.7617, 0.2613, 0.794], ["O", 0.1753, 0.3395, 0.7087], ["O", 0.6797, 0.8175, 0.9573], ["O", 0.8461, 0.0032, 0.9127], ["O", 0.0628, 0.0752, 0.6231], ["Si", 0.1732, 0.014, 0.6976], ["O", 0.5314, 0.2118, 0.8207], ["Si", 0.8216, 0.5538, 0.7418], ["Si", 0.6781, 0.1519, 0.9504], ["O", 0.5768, 0.8749, 0.7322], ["Si", 0.4824, 0.2581, 0.7905], ["N", 0.4422, 0.4802, 0.7043], ["N", 0.9714, 0.9275, 0.8735], ["O", 0.4984, 0.5421, 0.9658], ["O", 0.8189, 0.3976, 0.6652], ["O", 0.8996, 0.5685, 0.7118], ["N", 0.0339, 0.4776, 0.9642], ["Si", 0.2102, 0.1221, 0.6406], ["La", 0.8367, 0.0402, 0.6515], ["La", 0.7634, 0.6117, 0.8133], ["O", 0.9285, 0.5, 0.6179], ["O", 0.9605, 0.9918, 0.9576], ["O", 0.181, 0.4119, 0.6156], ["N", 0.3863, 0.7149, 0.9614], ["O", 0.4709, 0.2078, 0.8819], ["O", 0.2413, 0.7625, 0.6669], ["N", 0.3032, 0.5376, 0.6637], ["N", 0.5472, 0.0041, 0.9633], ["Si", 0.4996, 0.1002, 0.8981], ["O", 0.6693, 0.3037, 0.9631], ["O", 0.5339, 0.1903, 0.7658], ["Si", 0.6575, 0.0324, 0.7191], ["Si", 0.2724, 0.5591, 0.7885], ["Si", 0.6955, 0.3675, 0.931], ["O", 0.2167, 0.9932, 0.8488], ["O", 0.9065, 0.6659, 0.7654], ["O", 0.5989, 0.5567, 0.8766]]}, "structure_after_r2scan": {"lattice_angstrom": [[9.567, 5.524, 0.0], [-9.567, 5.524, 0.0], [0.0, 0.0, 48.324]], "sites_fractional": [["Ga", 0.9944, 0.4982, 0.5785], ["Ga", 0.1609, 0.8295, 0.5798], ["Ga", 0.0102, 0.0115, 0.5833], ["Ga", 0.1668, 0.3428, 0.58], ["Ga", 0.3333, 0.6702, 0.5786], ["Ga", 0.3326, 0.1673, 0.5816], ["Ga", 0.4922, 0.5014, 0.582], ["Ga", 0.6645, 0.8386, 0.5812], ["Ga", 0.496, 0.9987, 0.5799], ["Ga", 0.6613, 0.3319, 0.5791], ["Ga", 0.827, 0.6709, 0.5781], ["Ga", 0.8313, 0.1718, 0.585], ["N", 0.1619, 0.6637, 0.5664], ["N", 0.3277, 0.9976, 0.5671], ["N", 0.1702, 0.1747, 0.5681], ["N", 0.3328, 0.5038, 0.5652], ["N", 0.5018, 0.8385, 0.5658], ["N", 0.4981, 0.3363, 0.5681], ["N", 0.6593, 0.6695, 0.5679], ["N", 0.8382, 0.0065, 0.5707], ["N", 0.6655, 0.1672, 0.5675], ["N", 0.8273, 0.5004, 0.5663], ["N", 0.9983, 0.8413, 0.5674], ["N", 0.9938, 0.332, 0.5674], ["Ga", 0.1665, 0.6662, 0.5264], ["Ga", 0.3328, 0.9997, 0.527], ["Ga", 0.1673, 0.1677, 0.5275], ["Ga", 0.3335, 0.5003, 0.5262], ["Ga", 0.5006, 0.8342, 0.5263], ["Ga", 0.4994, 0.334, 0.5273], ["Ga", 0.6642, 0.6668, 0.5272], ["Ga", 0.8348, 0.0017, 0.5285], ["Ga", 0.6673, 0.1663, 0.5272], ["Ga", 0.8323, 0.4996, 0.5262], ["Ga", 0.0004, 0.8357, 0.527], ["Ga", 0.9989, 0.3324, 0.5271], ["N", 0.0, 0.5, 0.5136], ["N", 0.1667, 0.8333, 0.5136], ["N", 0.0, 0.0, 0.5136], ["N", 0.1667, 0.3333, 0.5136], ["N", 0.3333, 0.6667, 0.5136], ["N", 0.3333, 0.1667, 0.5136], ["N", 0.5, 0.5, 0.5136], ["N", 0.6667, 0.8333, 0.5136], ["N", 0.5, 0.0, 0.5136], ["N", 0.6667, 0.3333, 0.5136], ["N", 0.8333, 0.6667, 0.5136], ["N", 0.8333, 0.1667, 0.5136], ["Ga", 0.0, 0.5, 0.4731], ["Ga", 0.1667, 0.8333, 0.4731], ["Ga", 0.0, 0.0, 0.4731], ["Ga", 0.1667, 0.3333, 0.4731], ["Ga", 0.3333, 0.6667, 0.4731], ["Ga", 0.3333, 0.1667, 0.4731], ["Ga", 0.5, 0.5, 0.4731], ["Ga", 0.6667, 0.8333, 0.4731], ["Ga", 0.5, 0.0, 0.4731], ["Ga", 0.6667, 0.3333, 0.4731], ["Ga", 0.8333, 0.6667, 0.4731], ["Ga", 0.8333, 0.1667, 0.4731], ["N", 0.1667, 0.6667, 0.4599], ["N", 0.3333, 1.0, 0.4599], ["N", 0.1667, 0.1667, 0.4599], ["N", 0.3333, 0.5, 0.4599], ["N", 0.5, 0.8333, 0.4599], ["N", 0.5, 0.3333, 0.4599], ["N", 0.6667, 0.6667, 0.4599], ["N", 0.8333, 1.0, 0.4599], ["N", 0.6667, 0.1667, 0.4599], ["N", 0.8333, 0.5, 0.4599], ["N", 0.0, 0.8333, 0.4599], ["N", 1.0, 0.3333, 0.4599], ["Ga", 0.1667, 0.6667, 0.4194], ["Ga", 0.3333, 1.0, 0.4194], ["Ga", 0.1667, 0.1667, 0.4194], ["Ga", 0.3333, 0.5, 0.4194], ["Ga", 0.5, 0.8333, 0.4194], ["Ga", 0.5, 0.3333, 0.4194], ["Ga", 0.6667, 0.6667, 0.4194], ["Ga", 0.8333, 1.0, 0.4194], ["Ga", 0.6667, 0.1667, 0.4194], ["Ga", 0.8333, 0.5, 0.4194], ["Ga", 0.0, 0.8333, 0.4194], ["Ga", 1.0, 0.3333, 0.4194], ["N", 0.0, 0.5, 0.4061], ["N", 0.1667, 0.8333, 0.4061], ["N", 0.0, 0.0, 0.4061], ["N", 0.1667, 0.3333, 0.4061], ["N", 0.3333, 0.6667, 0.4061], ["N", 0.3333, 0.1667, 0.4061], ["N", 0.5, 0.5, 0.4061], ["N", 0.6667, 0.8333, 0.4061], ["N", 0.5, 0.0, 0.4061], ["N", 0.6667, 0.3333, 0.4061], ["N", 0.8333, 0.6667, 0.4061], ["N", 0.8333, 0.1667, 0.4061], ["Ga", 0.0, 0.5, 0.3656], ["Ga", 0.1667, 0.8333, 0.3656], ["Ga", 0.0, 0.0, 0.3656], ["Ga", 0.1667, 0.3333, 0.3656], ["Ga", 0.3333, 0.6667, 0.3656], ["Ga", 0.3333, 0.1667, 0.3656], ["Ga", 0.5, 0.5, 0.3656], ["Ga", 0.6667, 0.8333, 0.3656], ["Ga", 0.5, 0.0, 0.3656], ["Ga", 0.6667, 0.3333, 0.3656], ["Ga", 0.8333, 0.6667, 0.3656], ["Ga", 0.8333, 0.1667, 0.3656], ["N", 0.1667, 0.6667, 0.3524], ["N", 0.3333, 1.0, 0.3524], ["N", 0.1667, 0.1667, 0.3524], ["N", 0.3333, 0.5, 0.3524], ["N", 0.5, 0.8333, 0.3524], ["N", 0.5, 0.3333, 0.3524], ["N", 0.6667, 0.6667, 0.3524], ["N", 0.8333, 1.0, 0.3524], ["N", 0.6667, 0.1667, 0.3524], ["N", 0.8333, 0.5, 0.3524], ["N", 0.0, 0.8333, 0.3524], ["N", 1.0, 0.3333, 0.3524], ["H", 0.3333, 1.0, 0.3313], ["H", 0.1667, 0.1667, 0.3313], ["H", 0.3333, 0.5, 0.3313], ["H", 0.5, 0.8333, 0.3313], ["H", 0.6667, 0.6667, 0.3313], ["H", 0.6667, 0.1667, 0.3313], ["H", 0.8333, 0.5, 0.3313], ["H", 0.0, 0.8333, 0.3313], ["H", 1.0, 0.3333, 0.3313], ["Ga", 0.0042, 0.4944, 0.0011], ["Ga", 0.1763, 0.8321, 0.9991], ["Ga", 0.9966, 0.9945, 0.001], ["Ga", 0.1644, 0.3282, 0.003], ["Ga", 0.3353, 0.667, 0.9984], ["Ga", 0.3233, 0.1547, 0.9977], ["Ga", 0.5009, 0.5019, 0.0011], ["Ga", 0.6674, 0.8293, 0.9993], ["Ga", 0.5079, 0.9973, 0.001], ["Ga", 0.6657, 0.3298, 0.002], ["Ga", 0.85, 0.6616, 0.998], ["Ga", 0.8344, 0.1672, 0.9995], ["N", 0.1695, 0.6663, 0.0134], ["N", 0.3393, 0.0001, 0.0131], ["N", 0.1634, 0.1607, 0.014], ["N", 0.33, 0.4975, 0.0136], ["N", 0.5053, 0.8295, 0.0144], ["N", 0.4941, 0.3278, 0.0113], ["N", 0.6802, 0.6673, 0.0118], ["N", 0.8319, 0.9972, 0.0123], ["N", 0.6698, 0.1668, 0.0145], ["N", 0.8343, 0.4939, 0.0137], ["N", 0.0077, 0.8342, 0.0119], ["N", 0.9995, 0.3269, 0.0151], ["Ga", 0.1679, 0.6672, 0.0535], ["Ga", 0.3343, 0.0004, 0.0533], ["Ga", 0.1667, 0.1659, 0.0542], ["Ga", 0.3325, 0.5007, 0.0538], ["Ga", 0.5007, 0.8327, 0.0539], ["Ga", 0.4982, 0.3318, 0.053], ["Ga", 0.6696, 0.6677, 0.0529], ["Ga", 0.8324, 0.9998, 0.0534], ["Ga", 0.6671, 0.1663, 0.0542], ["Ga", 0.8336, 0.4997, 0.0539], ["Ga", 0.0013, 0.8331, 0.0533], ["Ga", 0.9993, 0.3324, 0.0545], ["N", 0.0, 0.5, 0.067], ["N", 0.1667, 0.8333, 0.067], ["N", 0.0, 0.0, 0.067], ["N", 0.1667, 0.3333, 0.067], ["N", 0.3333, 0.6667, 0.067], ["N", 0.3333, 0.1667, 0.067], ["N", 0.5, 0.5, 0.067], ["N", 0.6667, 0.8333, 0.067], ["N", 0.5, 0.0, 0.067], ["N", 0.6667, 0.3333, 0.067], ["N", 0.8333, 0.6667, 0.067], ["N", 0.8333, 0.1667, 0.067], ["Ga", 0.0, 0.5, 0.1075], ["Ga", 0.1667, 0.8333, 0.1075], ["Ga", 0.0, 0.0, 0.1075], ["Ga", 0.1667, 0.3333, 0.1075], ["Ga", 0.3333, 0.6667, 0.1075], ["Ga", 0.3333, 0.1667, 0.1075], ["Ga", 0.5, 0.5, 0.1075], ["Ga", 0.6667, 0.8333, 0.1075], ["Ga", 0.5, 0.0, 0.1075], ["Ga", 0.6667, 0.3333, 0.1075], ["Ga", 0.8333, 0.6667, 0.1075], ["Ga", 0.8333, 0.1667, 0.1075], ["N", 0.1667, 0.6667, 0.1207], ["N", 0.3333, 1.0, 0.1207], ["N", 0.1667, 0.1667, 0.1207], ["N", 0.3333, 0.5, 0.1207], ["N", 0.5, 0.8333, 0.1207], ["N", 0.5, 0.3333, 0.1207], ["N", 0.6667, 0.6667, 0.1207], ["N", 0.8333, 1.0, 0.1207], ["N", 0.6667, 0.1667, 0.1207], ["N", 0.8333, 0.5, 0.1207], ["N", 0.0, 0.8333, 0.1207], ["N", 1.0, 0.3333, 0.1207], ["Ga", 0.1667, 0.6667, 0.1612], ["Ga", 0.3333, 1.0, 0.1612], ["Ga", 0.1667, 0.1667, 0.1612], ["Ga", 0.3333, 0.5, 0.1612], ["Ga", 0.5, 0.8333, 0.1612], ["Ga", 0.5, 0.3333, 0.1612], ["Ga", 0.6667, 0.6667, 0.1612], ["Ga", 0.8333, 1.0, 0.1612], ["Ga", 0.6667, 0.1667, 0.1612], ["Ga", 0.8333, 0.5, 0.1612], ["Ga", 0.0, 0.8333, 0.1612], ["Ga", 1.0, 0.3333, 0.1612], ["N", 0.0, 0.5, 0.1745], ["N", 0.1667, 0.8333, 0.1745], ["N", 0.0, 0.0, 0.1745], ["N", 0.1667, 0.3333, 0.1745], ["N", 0.3333, 0.6667, 0.1745], ["N", 0.3333, 0.1667, 0.1745], ["N", 0.5, 0.5, 0.1745], ["N", 0.6667, 0.8333, 0.1745], ["N", 0.5, 0.0, 0.1745], ["N", 0.6667, 0.3333, 0.1745], ["N", 0.8333, 0.6667, 0.1745], ["N", 0.8333, 0.1667, 0.1745], ["Ga", 0.0, 0.5, 0.215], ["Ga", 0.1667, 0.8333, 0.215], ["Ga", 0.0, 0.0, 0.215], ["Ga", 0.1667, 0.3333, 0.215], ["Ga", 0.3333, 0.6667, 0.215], ["Ga", 0.3333, 0.1667, 0.215], ["Ga", 0.5, 0.5, 0.215], ["Ga", 0.6667, 0.8333, 0.215], ["Ga", 0.5, 0.0, 0.215], ["Ga", 0.6667, 0.3333, 0.215], ["Ga", 0.8333, 0.6667, 0.215], ["Ga", 0.8333, 0.1667, 0.215], ["N", 0.1667, 0.6667, 0.2282], ["N", 0.3333, 1.0, 0.2282], ["N", 0.1667, 0.1667, 0.2282], ["N", 0.3333, 0.5, 0.2282], ["N", 0.5, 0.8333, 0.2282], ["N", 0.5, 0.3333, 0.2282], ["N", 0.6667, 0.6667, 0.2282], ["N", 0.8333, 1.0, 0.2282], ["N", 0.6667, 0.1667, 0.2282], ["N", 0.8333, 0.5, 0.2282], ["N", 0.0, 0.8333, 0.2282], ["N", 1.0, 0.3333, 0.2282], ["H", 0.3333, 1.0, 0.2493], ["H", 0.1667, 0.1667, 0.2493], ["H", 0.3333, 0.5, 0.2493], ["H", 0.5, 0.8333, 0.2493], ["H", 0.6667, 0.6667, 0.2493], ["H", 0.6667, 0.1667, 0.2493], ["H", 0.8333, 0.5, 0.2493], ["H", 0.0, 0.8333, 0.2493], ["H", 1.0, 0.3333, 0.2493], ["Si", 0.6464, 0.5987, 0.9084], ["Si", 0.5905, 0.4589, 0.7045], ["N", 0.2521, 0.3844, 0.8002], ["O", 0.1064, 0.7658, 0.6153], ["O", 0.3256, 0.101, 0.7095], ["O", 0.6521, 0.8691, 0.6197], ["La", 0.1411, 0.7495, 0.7826], ["Si", 0.4049, 0.7448, 0.7394], ["O", 0.0645, 0.0524, 0.7074], ["O", 0.1067, 0.2663, 0.9644], ["O", 0.3554, 0.6673, 0.8102], ["O", 0.7331, 0.1174, 0.7458], ["N", 0.9667, 0.665, 0.6615], ["O", 0.6413, 0.2834, 0.6206], ["Si", 0.9974, 0.3232, 0.9484], ["O", 0.9374, 0.6598, 0.9643], ["Si", 0.4834, 0.1297, 0.6319], ["Si", 0.4256, 0.8176, 0.8835], ["N", 0.835, 0.1894, 0.96], ["O", 0.7769, 0.4214, 0.8369], ["O", 0.7787, 0.3722, 0.7468], ["Si", 0.9649, 0.8186, 0.8996], ["Si", 0.4811, 0.1445, 0.6983], ["O", 0.4913, 0.8113, 0.6631], ["N", 0.3728, 0.9929, 0.9218], ["O", 0.6709, 0.5371, 0.733], ["N", 0.292, 0.4012, 0.8812], ["O", 0.6181, 0.4545, 0.9239], ["O", 0.854, 0.4681, 0.9235], ["O", 0.7633, 0.9829, 0.861], ["O", 0.9843, 0.7802, 0.8218], ["N", 0.0386, 0.3457, 0.9155], ["O", 0.3539, 0.3304, 0.7517], ["N", 0.3451, 0.1452, 0.6202], ["Si", 0.1394, 0.3007, 0.8969], ["O", 0.6013, 0.6818, 0.8207], ["Si", 0.8069, 0.3306, 0.6334], ["O", 0.2474, 0.2468, 0.6625], ["O", 0.0857, 0.9064, 0.9233], ["N", 0.3806, 0.593, 0.7561], ["Si", 0.9566, 0.6526, 0.627], ["O", 0.3277, 0.8133, 0.7549], ["Si", 0.115, 0.1344, 0.9481], ["O", 0.6948, 0.5323, 0.6784], ["Si", 0.1047, 0.1827, 0.7284], ["N", 0.1658, 0.9687, 0.6635], ["O", 0.4875, 0.1381, 0.6648], ["Si", 0.8423, 0.5307, 0.6801], ["Si", 0.2869, 0.384, 0.6827], ["O", 0.2696, 0.7858, 0.878], ["O", 0.5603, 0.9021, 0.8259], ["N", 0.2344, 0.0972, 0.9615], ["O", 0.8263, 0.6635, 0.6157], ["N", 0.3652, 0.6848, 0.6167], ["Si", 0.3403, 0.6882, 0.6761], ["O", 0.5737, 0.3056, 0.7063], ["O", 0.7304, 0.1746, 0.8428], ["Si", 0.399, 0.4758, 0.7383], ["Si", 0.1146, 0.6698, 0.886], ["Si", 0.4901, 0.6644, 0.9479], ["O", 0.3382, 0.6808, 0.7089], ["O", 0.137, 0.5522, 0.7814], ["Si", 0.8966, 0.0251, 0.8797], ["N", 0.4546, 0.702, 0.865], ["N", 0.5098, 0.6216, 0.9159], ["Si", 0.7012, 0.2252, 0.7624], ["Si", 0.8128, 0.8849, 0.9362], ["N", 0.8079, 0.7444, 0.9184], ["Si", 0.0449, 0.8596, 0.8508], ["Si", 0.3249, 0.5206, 0.6283], ["Si", 0.493, 0.8395, 0.6296], ["O", 0.2435, 0.8566, 0.9615], ["N", 0.0874, 0.16, 0.7608], ["La", 0.3276, 0.2186, 0.8455], ["O", 0.0117, 0.1912, 0.874], ["Si", 0.4025, 0.8707, 0.944], ["O", 0.7617, 0.0313, 0.6954], ["Si", 0.2376, 0.257, 0.7797], ["Si", 0.6404, 0.0101, 0.8505], ["Si", 0.2347, 0.9718, 0.9395], ["Si", 0.9886, 0.5762, 0.9438], ["Si", 0.1248, 0.7965, 0.6723], ["O", 0.1191, 0.8337, 0.7056], ["N", 0.8368, 0.202, 0.6246], ["O", 0.4528, 0.8159, 0.9166], ["N", 0.5293, 0.9915, 0.8761], ["Si", 0.4944, 0.7311, 0.8294], ["N", 0.0069, 0.7299, 0.877], ["O", 0.1053, 0.6618, 0.9204], ["N", 0.6516, 0.2055, 0.9167], ["N", 0.308, 0.1673, 0.7947], ["Si", 0.4383, 0.5577, 0.8829], ["O", 0.4501, 0.4906, 0.6189], ["La", 0.8805, 0.3435, 0.8777], ["O", 0.587, 0.4016, 0.7897], ["O", 0.1456, 0.1765, 0.9164], ["Si", 0.6992, 0.2731, 0.8217], ["N", 0.4879, 0.9873, 0.6196], ["O", 0.535, 0.0448, 0.7094], ["O", 0.0739, 0.5285, 0.8702], ["O", 0.7655, 0.2552, 0.7934], ["O", 0.1661, 0.3199, 0.7079], ["O", 0.6742, 0.8163, 0.9573], ["O", 0.8367, 0.9987, 0.9125], ["O", 0.0589, 0.0607, 0.623], ["Si", 0.1704, 0.9969, 0.6985], ["O", 0.529, 0.1939, 0.8196], ["Si", 0.814, 0.5292, 0.7416], ["Si", 0.673, 0.1507, 0.9496], ["O", 0.571, 0.8518, 0.7326], ["Si", 0.4782, 0.2337, 0.7891], ["N", 0.4373, 0.4615, 0.7042], ["N", 0.959, 0.9195, 0.8734], ["O", 0.4935, 0.5426, 0.9657], ["O", 0.8148, 0.3835, 0.6651], ["O", 0.8955, 0.5557, 0.7116], ["N", 0.0287, 0.4753, 0.9637], ["Si", 0.2054, 0.1067, 0.6412], ["La", 0.8331, 0.0263, 0.6529], ["La", 0.7458, 0.6011, 0.8112], ["O", 0.9233, 0.486, 0.6176], ["O", 0.9539, 0.9898, 0.9576], ["O", 0.1774, 0.3995, 0.6156], ["N", 0.3809, 0.7149, 0.9613], ["O", 0.464, 0.205, 0.8808], ["O", 0.2354, 0.745, 0.667], ["N", 0.2997, 0.5224, 0.6639], ["N", 0.542, 0.0037, 0.9628], ["Si", 0.4925, 0.0977, 0.8969], ["O", 0.6634, 0.3023, 0.9627], ["O", 0.5336, 0.1673, 0.7649], ["Si", 0.6545, 0.0101, 0.7204], ["Si", 0.2699, 0.533, 0.7889], ["Si", 0.689, 0.365, 0.9303], ["O", 0.2008, 0.9859, 0.8483], ["O", 0.8966, 0.6354, 0.7662], ["O", 0.5921, 0.555, 0.8762]]}, "definitions": "The barrier for holes is the channel's valence edge less the insulator's, and that for electrons is the insulator's conduction edge less the channel's. By our own rule, the glass's valence edge passes over one filled level for every 20 anions, which in oxides usually puts it 0.2 to 0.7 eV under the highest, and with nitrogen can put it further. Its conduction edge passes over up to as many empty levels that are spread over fewer than ten atoms.", "run_times": ["r²SCAN and HSE06 on the channel's crystal (4 atoms): 11 s on 16 vCPUs (Intel Xeon).", "melt, quench and vibrations of the glass with PET-MAD, 6 runs (116 atoms): 2,713 to 3,152 s each on 4 vCPUs (AMD EPYC).", "r²SCAN relaxation of the glass in the DFT code, 6 runs (116 atoms): 167 to 418 s each on 16 vCPUs (AMD EPYC, Intel Xeon).", "levels of the glass in the DFT code, once with HSE06 and twice with dielectric-dependent PBE0, 6 runs (116 atoms): 195 to 285 s each on 16 vCPUs (AMD EPYC).", "melt and quench of the insulator on the channel with PET-MAD, 10 runs (305 atoms): 1,014 to 4,996 s each on 16 vCPUs (AMD EPYC, Intel Xeon).", "r²SCAN relaxation of the stack in the DFT code, 10 runs (395 atoms): 495 to 1,679 s each on 16 vCPUs (AMD EPYC, Intel Xeon)."]}